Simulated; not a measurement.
{"formula": "Pd2ZrGa", "space_group": "Fm-3m", "property": "relaxed structure and ground state", "method": {"name": "PBEsol", "program": "VASP 6.6.1", "in_general": "The crystal is relaxed with density functional theory in VASP, a plane-wave PAW code, using PBEsol, a GGA functional, with spin. DFT starts from a learned potential's guess (PET-MAD or PET-OMat) where that lies near the starting structure, and from the starting structure too where the guess goes far. A few collinear magnetic orders are tried wherever a moment survives, and the relaxation keeps the starting symmetry unless such an order lowers it. All this is at 0 K, for perfectly ordered crystals, without zero-point energy, spin–orbit coupling, a Hubbard U or long-range dispersion forces. VASP gives the energies, forces and stresses, and our own optimiser moves the atoms and the cell, with the stress corrected for the finite cutoff."}, "values": {"volume_Å3_per_atom": 16.16, "density_g_per_cm3": 9.6, "formation_energy_eV_per_atom": -0.755, "band_gap_eV": 0.0, "magnetic_order": "none"}, "structure": {"cell": {"a": 6.37}, "sites": [["Pd", "8c", 0.25, 0.25, 0.25], ["Zr", "4a", 0, 0, 0], ["Ga", "4b", 0.5, 0.5, 0.5]], "relaxed_in": "PBEsol", "starting_structure": "a calculated one from the Materials Cloud three-dimensional crystals database, as copied in the data set Massive Atomic Diversity", "before_relaxation": {"space_group": "Fm-3m", "cell": {"a": 6.366}, "sites": [["Pd", "8c", 0.25, 0.25, 0.25], ["Zr", "4a", 0, 0, 0], ["Ga", "4b", 0.5, 0.5, 0.5]]}}, "notes_on_the_results": {"notes": ["Relaxed Pd₂ZrGa: space group Fm-3m, 4 atoms in the primitive cell, 16.16 Å³ per atom, 9.60 g/cm³", "Neighbours: Pd has 4 Zr at 2.76 Å, 4 Ga at 2.76 Å and 6 Pd at 3.19 Å. Zr has 8 Pd at 2.76 Å and 6 Ga at 3.19 Å. Ga has 8 Pd at 2.76 Å and 6 Zr at 3.19 Å.", "Formation energy: −0.755 eV per atom, from fcc Pd (space group Fm-3m, ferromagnetic in PBEsol, unlike the real metal), hcp Zr (space group P6_3/mmc) and α-Ga (space group Cmce).", "Magnetism: no moments. No lower state came from starting with parallel spins.", "Band gap (PBEsol): none, so it is a metal. The density of states at the Fermi level, averaged over about 0.1 eV, is 0.68 per eV per atom."]}, "run_times": {"this_calculation": ["VASP, PBEsol single point, 3 runs (4 atoms, light settings): from 13 s (7×7×7 k-mesh) to 22 s (7×7×7 k-mesh, spin-polarised) on 16 vCPUs, summing to 50 s.", "The learned potential PET-OMat, finite-difference Hessian to precondition DFT's relaxation, 2 runs (4 atoms): 6 to 9 s each on 4 vCPUs (Intel Xeon).", "VASP, PBEsol relaxation, 2 runs (4 atoms, 3 steps): 44 s (7×7×7 k-mesh) and 72 s (12×12×12 k-mesh) on 16 vCPUs (AMD EPYC).", "VASP, PBEsol single point with band energies (4 atoms, 9×9×9 k-mesh, bands at 72 k-points): 36 s on 16 vCPUs (AMD EPYC).", "Together these used 55 vCPU-minutes."]}}